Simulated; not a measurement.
{"material": "amorphous SiO₂/largely crystalline HfO₂ with an oxide layer of 50% Lu and 50% Y", "family": "dipole layers between amorphous silica and largely crystalline hafnia", "design": {"dopant": "Lu", "codopant": "Y", "share": 50}, "added_cations_1e14_per_cm2": {"Lu": 3.63, "Y": 3.63}, "method": "Learned potentials made this structure. NEP89 quenched the two films, and PET-MAD relaxed them, and then, with every mass set to 25 u, melted the middle of the stack at 5000 K, held it at 3200 K for 4.5 ps, cooled it to 1400 K in 9 ps and then to 100 K, and relaxed it. r²SCAN at 500 eV (PAW, Γ point, dipole correction) then relaxed it for up to 12 steps, towards 0.12 eV/Å. Atoms tagged 0 stayed where the potentials put them, and those tagged 2 moved as one body. The undoped stacks' and crystalline oxides' values were calculated beforehand in the DFT code, with the same PAW files. A threshold shift is the vacuum step of a blank, which is the same stack with a layer of HfO₂, less this stack's.", "check_against_measurements": "This method missed its check: for six elements, differences between mean shifts were 0.32 V off, where 0.25 was allowed and predicting no change gives 0.44. That supports a large change's direction, and not its size. The other quantities are unchecked. No measured shift was compared for Lu. Measured with Y alone, in other stacks: −0.14 V for 0.1 nm of its oxide, and −0.22 V for 0.7 nm (Zheng et al., IEEE Transactions on Electron Devices, 2022).", "limits": "There is no silicon channel, gate metal or fixed charge, and the layer was put at the interface by hand. The potentials have no explicit long-range electrostatics. PET-MAD's energies favour large dipoles more than r²SCAN's do, so it probably exaggerates differences between layers. The slab's free faces can set its gap. The melt's height is fixed by an assumed volume for each oxide, which the added thickness mostly repeats.", "note": "This is one small glass. Its step scatters from glass to glass by 0.6 to 1.2 V, depending on the layer, so only the mean of many is a prediction. A state's shares are as the DFT code divides it among the atoms, and another division would give other shares.", "zero_of_the_shifts": "The blank only adds HfO₂ to HfO₂, which should shift nothing, yet its vacuum step lies 0.26 ± 0.05 V from that of the stack with no layer, for an unknown cause. So the zero of these shifts is unsure by about that much, and those from the blank were mostly more negative than the measured ones.", "threshold_shift_of_all_cells_V": {"mean": -0.373, "standard_error": 0.077, "cells": 128, "mean_from_the_stack_with_no_layer": -0.108}, "r2SCAN": {"vacuum_step_hafnia_less_silica_eV": -0.436, "slab_gap_eV": 3.821, "highest_filled_state_shares": {"O": 0.93, "Si": 0.0, "Hf": 0.02, "Lu": 0.03, "Y": 0.01}, "lowest_empty_state_shares": {"O": 0.64, "Si": 0.32, "Hf": 0.01, "Lu": 0.02, "Y": 0.01}, "threshold_shift_V": -1.057, "largest_force_left_eV_per_angstrom": 0.072, "dopants": {"Lu": {"effective_coordination_number": 5.14, "oxygen_bond_angstrom": 2.187, "share_of_its_oxygens_on_Si": 0.48, "share_of_its_oxygens_on_Hf": 0.67}, "Y": {"effective_coordination_number": 5.24, "oxygen_bond_angstrom": 2.242, "share_of_its_oxygens_on_Si": 0.48, "share_of_its_oxygens_on_Hf": 0.52}}, "Si_O_Si_bridges": 39, "oxygens_on_one_Si": 17, "O_O_bonds": 0}, "HSE06_on_that_structure": {"vacuum_step_hafnia_less_silica_eV": -0.527, "slab_gap_eV": 4.837}, "structure_from_the_learned_potentials": {"cell_angstrom": [10.5, 10.5, 29.0], "elements": "O Si Si O O Si Si O O Si O O Si O O O O O Si O O O O O O O O O Si O O Si O O O Si Si O O O Si O O O Si O O Si O O Si Si Si O Si O O O O Si O O Si Si Si O Si Si O O O O Hf Hf O Hf Hf O O O Hf Hf O O O O O O O O O O Hf O O O Hf Hf Hf O O O O O O Hf O Hf O O O O O O O O O Hf Hf Hf O O O Hf O O O Hf O O Hf Hf Hf O O Hf O O Hf O O Hf O Hf O Lu O Lu O Y O Lu O O Y O Y O Y O O Lu O O", "tags": "10001011111010010011000010101010111011110000100001011100011010100010011012111211221212221212222112122111222112121122222121111112121121222211112211111111111111111111", "positions_angstrom": [[10.455, 0.272, 9.804], [2.773, 7.508, 6.067], [5.548, 6.995, 6.871], [3.584, 1.217, 7.812], [2.319, 1.536, 10.078], [3.217, 6.475, 8.577], [1.866, 5.493, 13.65], [0.094, 0.032, 16.575], [1.488, 0.037, 12.117], [2.094, 0.678, 13.592], [8.511, 2.515, 9.133], [2.497, 7.604, 7.666], [1.709, 10.362, 16.198], [8.548, 8.969, 5.909], [0.393, 4.509, 6.645], [0.7, 8.399, 10.009], [6.854, 7.806, 7.383], [10.115, 5.268, 9.008], [3.724, 1.253, 9.403], [4.573, 0.105, 10.21], [9.142, 8.653, 8.479], [6.147, 5.694, 6.109], [2.276, 0.732, 5.679], [8.913, 0.657, 7.446], [2.869, 5.052, 12.4], [10.33, 0.14, 5.302], [1.162, 1.941, 14.066], [8.212, 4.478, 7.353], [0.944, 1.019, 10.85], [4.796, 1.503, 5.529], [0.216, 2.201, 11.572], [2.027, 4.667, 6.599], [2.974, 6.614, 10.156], [6.275, 1.644, 11.991], [4.657, 4.709, 10.565], [0.05, 9.358, 8.899], [5.613, 3.946, 9.552], [1.755, 9.918, 14.637], [3.649, 0.892, 13.507], [0.918, 4.728, 18.016], [6.69, 4.342, 6.81], [7.545, 0.778, 5.185], [4.416, 7.71, 5.914], [2.776, 3.269, 6.189], [5.908, 0.968, 10.634], [5.593, 3.934, 7.952], [2.401, 5.958, 5.631], [9.656, 5.201, 7.461], [9.346, 6.672, 6.85], [5.09, 2.33, 9.784], [8.824, 0.057, 5.914], [3.767, 5.866, 11.358], [5.878, 7.041, 13.176], [2.487, 4.833, 15.043], [1.202, 10.078, 6.007], [2.55, 5.073, 8.087], [4.798, 6.534, 8.231], [5.241, 6.787, 14.658], [4.675, 6.974, 12.055], [6.364, 1.635, 5.942], [7.098, 4.358, 10.035], [6.475, 1.238, 7.525], [8.773, 3.961, 9.919], [3.366, 1.736, 6.296], [7.773, 1.135, 8.508], [0.888, 9.844, 7.597], [7.848, 9.128, 13.827], [8.456, 7.984, 7.175], [6.737, 3.186, 5.697], [6.509, 8.538, 13.061], [7.171, 0.383, 9.804], [1.851, 8.677, 5.413], [4.695, 2.814, 19.78], [4.634, 2.264, 23.389], [2.51, 1.27, 16.446], [8.106, 3.373, 19.631], [9.778, 5.957, 18.43], [2.883, 1.116, 23.813], [5.81, 9.235, 17.684], [8.443, 4.481, 17.987], [2.881, 10.182, 22.285], [6.387, 10.18, 22.284], [2.929, 4.777, 20.17], [4.634, 3.517, 21.807], [6.302, 1.857, 16.325], [6.386, 8.808, 23.754], [9.884, 8.807, 23.765], [8.145, 8.769, 21.802], [5.38, 3.479, 14.021], [2.882, 6.369, 23.814], [6.482, 9.892, 20.17], [4.634, 0.793, 21.998], [9.882, 4.927, 22.29], [8.134, 6.045, 21.994], [6.385, 1.116, 23.812], [9.921, 3.313, 15.655], [7.848, 8.319, 19.629], [4.634, 7.515, 23.386], [10.064, 3.064, 13.297], [1.126, 8.769, 21.802], [8.136, 3.519, 21.805], [9.687, 7.48, 19.886], [8.162, 7.265, 17.827], [0.59, 10.286, 19.409], [1.133, 0.796, 21.996], [2.88, 4.928, 22.292], [4.632, 6.042, 21.999], [9.895, 0.964, 18.392], [6.198, 4.568, 20.122], [6.385, 3.557, 23.76], [8.127, 3.01, 13.99], [8.136, 0.796, 21.994], [3.432, 7.401, 19.446], [9.902, 4.785, 20.176], [1.133, 3.518, 21.81], [2.88, 8.808, 23.754], [6.384, 6.367, 23.812], [8.136, 2.263, 23.387], [6.384, 4.929, 22.289], [4.62, 5.77, 19.192], [4.635, 8.768, 21.802], [4.422, 3.866, 18.157], [3.021, 9.886, 20.126], [6.526, 0.691, 17.979], [4.806, 6.297, 17.338], [2.745, 2.195, 20.04], [9.779, 2.251, 19.953], [8.135, 7.515, 23.385], [6.082, 7.308, 19.715], [9.88, 3.555, 23.763], [7.932, 3.347, 16.112], [2.536, 0.747, 18.644], [1.13, 7.516, 23.386], [4.568, 0.932, 18.626], [9.881, 6.363, 23.814], [9.884, 10.177, 22.287], [9.884, 1.112, 23.815], [1.131, 6.044, 21.998], [4.765, 8.941, 19.502], [6.91, 5.004, 15.969], [6.572, 2.017, 19.63], [1.172, 3.592, 19.685], [2.884, 3.558, 23.765], [1.133, 2.262, 23.392], [1.608, 7.059, 13.478], [1.376, 3.299, 16.22], [8.252, 2.012, 17.808], [9.434, 8.68, 16.668], [7.463, 0.096, 14.317], [1.377, 8.256, 19.425], [2.331, 9.488, 17.436], [6.878, 3.935, 12.578], [1.049, 2.178, 18.142], [6.96, 5.936, 12.81], [4.719, 4.755, 15.656], [8.434, 9.909, 18.305], [5.66, 1.323, 14.189], [8.014, 8.202, 15.213], [0.574, 8.396, 12.183], [9.221, 8.954, 12.998], [8.986, 3.955, 11.504], [6.445, 7.251, 16.447], [0.44, 4.754, 13.426], [0.346, 7.411, 17.498]]}, "structure_after_r2SCAN": {"cell_angstrom": [10.5, 10.5, 29.0], "elements": "O Si Si O O Si Si O O Si O O Si O O O O O Si O O O O O O O O O Si O O Si O O O Si Si O O O Si O O O Si O O Si O O Si Si Si O Si O O O O Si O O Si Si Si O Si Si O O O O Hf Hf O Hf Hf O O O Hf Hf O O O O O O O O O O Hf O O O Hf Hf Hf O O O O O O Hf O Hf O O O O O O O O O Hf Hf Hf O O O Hf O O O Hf O O Hf Hf Hf O O Hf O O Hf O O Hf O Hf O Lu O Lu O Y O Lu O O Y O Y O Y O O Lu O O", "tags": "10001011111010010011000010101010111011110000100001011100011010100010011012111211221212221212222112122111222112121122222121111112121121222211112211111111111111111111", "positions_angstrom": [[10.486, 0.267, 9.768], [2.773, 7.508, 6.067], [5.548, 6.995, 6.871], [3.584, 1.217, 7.812], [2.333, 1.668, 9.982], [3.217, 6.475, 8.577], [2.091, 5.603, 13.604], [0.646, 0.109, 16.282], [1.697, 0.067, 11.917], [2.416, 0.737, 13.31], [8.554, 2.512, 9.117], [2.497, 7.604, 7.666], [2.25, 10.384, 15.903], [8.548, 8.969, 5.909], [0.393, 4.509, 6.645], [0.766, 8.37, 9.923], [6.854, 7.806, 7.383], [10.115, 5.268, 9.008], [3.761, 1.314, 9.395], [4.584, 0.163, 10.216], [9.142, 8.653, 8.479], [6.147, 5.694, 6.109], [2.276, 0.732, 5.679], [8.913, 0.657, 7.446], [3.144, 5.222, 12.401], [10.33, 0.14, 5.302], [1.495, 1.982, 13.839], [8.212, 4.478, 7.353], [1.007, 1.043, 10.748], [4.796, 1.503, 5.529], [0.235, 2.172, 11.488], [2.027, 4.667, 6.599], [3.012, 6.664, 10.152], [6.437, 1.757, 11.916], [4.772, 4.812, 10.515], [0.05, 9.358, 8.899], [5.688, 3.974, 9.545], [2.217, 9.94, 14.343], [3.952, 0.998, 13.106], [1.384, 4.777, 17.633], [6.69, 4.342, 6.81], [7.545, 0.778, 5.185], [4.416, 7.71, 5.914], [2.776, 3.269, 6.189], [5.94, 0.999, 10.646], [5.593, 3.934, 7.952], [2.401, 5.958, 5.631], [9.656, 5.201, 7.461], [9.346, 6.672, 6.85], [5.119, 2.376, 9.789], [8.824, 0.057, 5.914], [3.961, 6.015, 11.299], [6.147, 7.21, 12.927], [2.783, 4.97, 14.951], [1.202, 10.078, 6.007], [2.55, 5.073, 8.087], [4.798, 6.534, 8.231], [5.588, 6.975, 14.433], [4.883, 7.184, 11.86], [6.364, 1.635, 5.942], [7.188, 4.366, 9.989], [6.475, 1.238, 7.525], [8.872, 3.988, 9.863], [3.366, 1.736, 6.296], [7.773, 1.135, 8.508], [0.888, 9.844, 7.597], [8.123, 9.303, 13.584], [8.456, 7.984, 7.175], [6.737, 3.186, 5.697], [6.83, 8.682, 12.765], [7.169, 0.374, 9.787], [1.851, 8.677, 5.413], [5.219, 2.956, 19.433], [5.205, 2.415, 23.02], [3.083, 1.29, 16.08], [8.635, 3.486, 19.312], [10.306, 6.065, 18.07], [3.454, 1.266, 23.444], [6.328, 9.343, 17.365], [8.937, 4.596, 17.67], [3.452, 10.332, 21.917], [6.957, 10.331, 21.915], [3.483, 4.89, 19.808], [5.204, 3.668, 21.438], [6.715, 2.006, 16.151], [6.957, 8.958, 23.385], [10.455, 8.957, 23.396], [8.716, 8.92, 21.434], [5.574, 3.583, 13.922], [3.452, 6.519, 23.446], [7.036, 10.033, 19.792], [5.205, 0.943, 21.629], [10.452, 5.077, 21.921], [8.704, 6.196, 21.626], [6.956, 1.266, 23.443], [10.249, 3.252, 15.408], [8.396, 8.43, 19.28], [5.204, 7.665, 23.017], [10.268, 3.115, 13.188], [1.696, 8.919, 21.434], [8.707, 3.67, 21.436], [10.23, 7.59, 19.529], [8.679, 7.364, 17.479], [1.08, 10.405, 19.127], [1.704, 0.946, 21.628], [3.451, 5.079, 21.924], [5.203, 6.193, 21.63], [10.427, 1.066, 18.061], [6.76, 4.707, 19.767], [6.956, 3.707, 23.391], [8.336, 3.122, 13.85], [8.706, 0.946, 21.625], [3.946, 7.532, 19.229], [10.458, 4.928, 19.817], [1.703, 3.668, 21.441], [3.45, 8.958, 23.385], [6.954, 6.518, 23.444], [8.706, 2.413, 23.019], [6.954, 5.08, 21.92], [5.14, 5.919, 18.922], [5.205, 8.918, 21.434], [4.973, 4.026, 17.805], [3.552, 10.02, 19.782], [7.069, 0.781, 17.745], [5.194, 6.537, 17.096], [3.275, 2.324, 19.68], [10.358, 2.401, 19.592], [8.706, 7.665, 23.016], [6.627, 7.436, 19.391], [10.45, 3.705, 23.395], [8.253, 3.463, 15.915], [3.094, 0.861, 18.313], [1.701, 7.666, 23.018], [5.098, 1.059, 18.317], [10.451, 6.514, 23.446], [10.455, 10.327, 21.919], [10.454, 1.262, 23.446], [1.702, 6.194, 21.63], [5.287, 9.05, 19.182], [7.253, 5.144, 15.749], [7.09, 2.147, 19.367], [1.691, 3.694, 19.318], [3.454, 3.708, 23.396], [1.703, 2.412, 23.023], [1.728, 7.153, 13.493], [1.754, 3.271, 15.847], [8.747, 2.099, 17.555], [9.924, 8.769, 16.299], [7.653, 0.21, 14.167], [1.894, 8.378, 19.101], [2.873, 9.544, 17.154], [7.053, 4.032, 12.468], [1.597, 2.248, 17.782], [7.153, 6.057, 12.499], [5.028, 4.942, 15.534], [8.975, 10.003, 17.955], [5.846, 1.443, 14.119], [8.407, 8.313, 14.89], [0.793, 8.433, 12.067], [9.496, 9.258, 12.738], [9.149, 4.039, 11.426], [6.885, 7.378, 16.176], [0.735, 4.766, 13.315], [0.856, 7.525, 17.14]]}, "run_times": ["melt and quench of 2 cells with the learned potential PET-MAD, 64 runs (164 atoms): 2,047 to 5,212 s each on 4 vCPUs (AMD EPYC, Intel Xeon).", "r²SCAN relaxation, 128 runs (164 atoms): 135 to 1,045 s each on 16 vCPUs (AMD EPYC, Intel Xeon).", "HSE06 single point, 4 runs (164 atoms): 810 to 1,024 s each on 16 vCPUs (Intel Xeon)."]}